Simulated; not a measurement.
{"formula": "Ag2AsS2", "space_group": "Pc", "property": "refractive index and optical absorption", "method": {"name": "r²SCAN by independent particles, moved to HSE06's gap, without excitons, local fields, phonons or spin–orbit coupling", "program": "dft", "known_error": "In our tests on 54 crystals with direct gaps over 1.2 eV, it missed the refractive index measured below the gap by 3% on average, while Abbe numbers were about a quarter too high, and absorption near the edge was often only half the measured."}, "notes": ["Local fields, which are strong in a molecule or a molecular ion, would lower the index most along its bonds, and can halve the birefringence.", "The onsets share the error of HSE06's gap. In our tests on 80 compounds of Cu or Ag, HSE06 missed the measured gap by 0.35 eV on average, and was usually too narrow.", "The remaining notes are on the crystal's structure and ground state.", "r²SCAN puts Cu's and Ag's filled d levels too high, so such a compound's gap is typically 0.6 to 1.1 eV too narrow, and can close."], "caution": "Some of these results are doubtful; see the notes after them.", "values": {"refractive_index_at_long_wavelengths": 2.85, "electronic_permittivity": 8.13, "refractive_index_at_589_nm": 3.3, "refractive_index_at_589_nm_by_polarisation": {"perpendicular to the bc plane": 3.13, "along c": 3.3, "along b": 3.45}, "birefringence_at_long_wavelengths": 0.06, "birefringence_at_589_nm": 0.327, "abbe_number": null, "onset_of_direct_absorption_at_1_per_μm_eV": 1.78, "onset_above_band_gap_eV": 0.44, "onset_of_direct_absorption_at_10_per_μm_eV": 2.55, "direct_absorption_at_589_nm_per_μm": 4.1, "efficiency_of_an_ideal_solar_cell_0.5_μm_thick_by_direct_absorption_percent": 21.9}, "structure": {"cell": {"a": 9.696, "b": 13.013, "c": 6.9, "beta": 99.29}, "sites": [["Ag", "2a", 0, 0.0013, 0], ["Ag", "2a", 0.1115, 0.1751, 0.7538], ["Ag", "2a", 0.1196, 0.2949, 0.1501], ["Ag", "2a", 0.1992, 0.4038, 0.5623], ["Ag", "2a", 0.3992, 0.0985, 0.2596], ["Ag", "2a", 0.5134, 0.3932, 0.4696], ["Ag", "2a", 0.7296, 0.1047, 0.7399], ["Ag", "2a", 0.8515, 0.4074, 0.97], ["As", "2a", 0.4643, 0.333, 0.0205], ["As", "2a", 0.4721, 0.1879, 0.7784], ["As", "2a", 0.7769, 0.1836, 0.1931], ["As", "2a", 0.7869, 0.3247, 0.4446], ["S", "2a", 0.0055, 0.1317, 0.2518], ["S", "2a", 0.248, 0.4005, 0.941], ["S", "2a", 0.3199, 0.0794, 0.8894], ["S", "2a", 0.3509, 0.2451, 0.4926], ["S", "2a", 0.5867, 0.4355, 0.8529], ["S", "2a", 0.6731, 0.0683, 0.3592], ["S", "2a", 0.8875, 0.2568, 0.7314], ["S", "2a", 0.9542, 0.4202, 0.3392]], "relaxed_in": "r²SCAN", "starting_structure": "a measured one from the Crystallography Open Database"}, "ground_state": {"method": "r²SCAN", "program": "dft", "energy_above_hull_meV_per_atom": 0, "magnetic_order": "none"}, "notes_on_the_results": {"notes": ["Every transition is moved up by 0.52 eV, which makes the least direct gap 1.38 eV, as in HSE06. The band gap in HSE06 is 1.35 eV, and without phonons nothing is absorbed between the two.", "The transition across r²SCAN's least direct gap, at Γ, is weak: its Kane energy 2|p|²/m is 0.07 eV, as a mean over polarisations. The first transition at that point whose mean Kane energy is 1 eV or more lies 1.56 eV higher.", "Direct absorption that is under 1 per μm, but can still matter in a thick piece, begins at the least direct gap of 1.38 eV.", "Some polarisation reaches 1 per μm at 1.63 eV, and at 1.91 eV all of them do, a spread of 0.28 eV. The first polarisation lies along a and the last at 20° from c, 63° apart. In between, the strongest absorption falls back to 1.8 per μm, at 1.88 eV.", "Up to 8 eV, the mean ε₂, smoothed by 0.1 eV, has a peak of 9.1 at 5.0 eV.", "Light of 589 nm lies above the direct gap, so the index there is the real part of a complex one, which we haven't tested and which can change fast with the wavelength. The mean index rises by 0.3256 from 656 to 486 nm, for an Abbe number of 7.0, which doesn't count, since the crystal absorbs at or near those wavelengths.", "Sunlight (AM1.5G) offers 34.8 mA/cm² above the band gap of 1.35 eV, of which a film 500 nm thick on a mirror, with no reflection at its front, absorbs 22.9. With only the radiative loss of a perfect absorber with that gap, a film's efficiency would be 21.9%.", "The remaining notes are on the crystal's structure and ground state.", "The crystal's relaxation moved far from the starting structure."]}, "run_times": {"this_property": ["HSE06 single point with band energies (40 atoms, 12 k-points, bands at 3 k-points): 70 s on 32 vCPUs (AMD EPYC).", "r²SCAN single point with independent-particle optics (40 atoms, 40 k-points, 421 bands, k·p interpolation between the k-points): 2.7 min on 16 vCPUs (AMD EPYC).", "r²SCAN single point with independent-particle optics (40 atoms, 40 k-points, 1 k-point for the optics, 57 empty bands): 65 s on 16 vCPUs (AMD EPYC).", "Together these used 98 vCPU-minutes."]}}